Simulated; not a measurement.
{"formula": "NbPd2Pt5", "space_group": "I4/mmm", "property": "optical response and colour of a metal", "method": {"name": "r²SCAN", "program": "dft", "known_error": "In our tests on 21 metals, its reflectance near 633 nm missed the measured one by 4 percentage points in the median, but by 19 to 28 in copper, TiN and AuAl₂, and in an earlier test by 38 in VN."}, "notes": ["The spectrum is that of independent particles, without local fields or spin–orbit coupling. The free electrons' damping isn't calculated, but taken as 0.1 eV. The transitions between bands are smeared by 0.1 eV, and their lifetimes, which would smooth peaks and dips, are left out.", "A reflectance is a flat surface's at normal incidence, and the colour is that of its mirror reflection in daylight. They and ε are means over polarisations. The film is free-standing and has that mean ε, and the sunlight is AM1.5G. The sphere is far smaller than the wavelength, and a value for a range is a mean over photon energy.", "The lowest plasmon is taken as the first energy at which ε₁ rises through zero with an ε₂ under 2, or under 5 if that zero is sharp."], "values": {"unscreened_plasma_energy_of_free_electrons_eV": 3.66, "least_unscreened_plasma_energy_over_polarisations_eV": 2.87, "polarisation_of_plasmon_and_onset": "across c", "lowest_plasmon_eV": null, "interband_onset_eV": null, "reflectance_percent": {"450 nm": 61, "550 nm": 65, "633 nm": 67, "650 nm": 67}, "permittivity_at_633_nm": {"ε1": -11, "ε2": 32}, "interband_ε2": {"0.5 eV": 98, "0.75 eV": 90, "1 eV": 71, "1.25 eV": 63, "1.5 eV": 49, "2 eV": 31, "3 eV": 19, "5 eV": 5.5}, "plasmonic_quality_−ε1/ε2_at_633_nm": 0.33, "colour_CIELAB": {"L*": 84, "a*": 1, "b*": 3, "C*": 3}, "sunlight_absorbed_by_an_opaque_piece_percent": 31, "daylight_through_a_10_nm_film_percent": 15, "width_of_hyperbolic_range_eV": 0.0, "absorption_of_a_small_sphere_in_water_um2_per_um3": {"400 to 700 nm": 11, "700 to 1350 nm": 2.6}, "mean_interband_ε2_from_800_to_2500_nm": 73}, "structure": {"cell": {"a": 3.971, "c": 15.639}, "sites": [["Nb", "2a", 0, 0, 0], ["Pd", "4e", 0, 0, 0.253], ["Pt", "2b", 0, 0, 0.5], ["Pt", "8g", 0, 0.5, 0.1216]], "relaxed_in": "r²SCAN", "starting_structure": "a calculated one from the Alexandria database"}, "ground_state": {"method": "r²SCAN", "program": "dft", "energy_above_hull_meV_per_atom": 1, "magnetic_order": "none"}, "notes_on_the_results": {"notes": ["The free electrons' plasma energy is 3.66 eV (4.0 across c and 2.9 along c). The plasmon is given for light polarised across c, where the crystal conducts best. That polarisation's ε₁ first rises through zero at 0.63 eV, but with an ε₂ of 103 that is too damped to count as a plasmon. That polarisation has no plasmon up to 24 eV.", "For light polarised across c, the ε₂ of the transitions between bands is already over 1 at 0.3 eV, the lowest energy that is looked at, so no onset is given.", "The absorption of a small sphere of it in water has no strong, clear peak between 0.5 and 5 eV, but rises to 93 μm² per μm³ by 5 eV. The sphere's plasmon needs ε₁ near −3.5 and a small ε₂.", "From 0.65 eV to 1.32 eV, ε₁ is negative for one polarisation and positive for another, and that is the widest of several such stretches. But to count as hyperbolic it has to be larger in size than ε₂ in both, and no such range is 0.05 eV wide. Within that stretch it comes nearest at 0.91 eV, where ε is −11 + 79i across c and 12 + 83i along c."]}, "run_times": {"this_property": ["r²SCAN single point with independent-particle optics (8 atoms, 512 k-points, 149 bands, k·p interpolation between the k-points): 80 s on 4 vCPUs (AMD EPYC)."]}}